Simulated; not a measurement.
{"formula": "ZrNi2Ga3", "space_group": "P6/mmm", "property": "plasma frequency and Fermi velocity", "method": {"name": "r²SCAN", "program": "The DFT code and BoltzTraP2 26.3.1", "known_error": "In our tests on 28 metals, its plasma frequencies missed the measured ones by 13% in the median and were mostly too high, most of all in the magnets Fe and FeSn, at 1.7 and 2.6 times the measured."}, "notes": ["BoltzTraP2 interpolated the bands from 189 irreducible k-points. The sums over the Fermi surface are at 300 K, without spin–orbit coupling. The plasma frequency is Drude's, unscreened. All electrons are taken to have one mean free path λ, which isn't calculated. Correlations that make electrons heavier are left out."], "structure": {"cell": {"a": 5.046, "c": 3.911}, "sites": [["Zr", "1a", 0, 0, 0], ["Ni", "2c", "1/3", "2/3", 0], ["Ga", "3g", 0.5, 0, 0.5]], "relaxed_in": "r²SCAN", "starting_structure": "a calculated one from the Alexandria database"}, "values": {"plasma_frequency_eV": 4.61, "rms_fermi_velocity_1e5_m_per_s": 5.61, "resistivity_times_mean_free_path_1e-16_ohm_m2": 13.6, "lowest_plasma_frequency_eV": 4.53, "highest_plasma_frequency_eV": 4.65, "resistivity_times_mean_free_path_along_best_axis_1e-16_ohm_m2": 13.2, "resistivity_times_mean_free_path_along_worst_axis_1e-16_ohm_m2": 14.7}, "ground_state": {"method": "r²SCAN", "program": "dft", "energy_above_hull_meV_per_atom": 54, "magnetic_order": "none"}, "notes_on_the_results": {"notes": ["The plasma frequency is 4.65 eV in the ab plane and 4.53 along c, with a root mean square of 4.61. On their own k-mesh, these sums have 0.37 states per eV and atom at the Fermi level.", "The resistivity times λ is 13.2 × 10⁻¹⁶ Ω m² in the ab plane and 14.7 along c, with a harmonic mean of 13.6."]}, "run_times": {"this_property": ["r²SCAN single point with band energies, 3 runs (6 atoms, 640 k-points): from 12 s (bands at 84 k-points) to 25 s (bands at 320 k-points) on 4 vCPUs (AMD EPYC), summing to 49 s.", "BoltzTraP2, band interpolation and Boltzmann transport, 2 runs (6 atoms, 4 bands): 7 s (84 irreducible k-points) and 7 s (189 irreducible k-points) on 4 vCPUs (AMD EPYC).", "Together these used 4.2 vCPU-minutes."]}}